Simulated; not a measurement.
{"material": "amorphous SiO₂/largely crystalline HfO₂ with an oxide layer of 50% Ba and 50% Nd", "family": "dipole layers between amorphous silica and largely crystalline hafnia", "design": {"dopant": "Ba", "codopant": "Nd", "share": 50}, "added_cations_1e14_per_cm2": {"Ba": 3.63, "Nd": 3.63}, "method": "Learned potentials made this structure. NEP89 quenched the two films, and PET-MAD relaxed them, and then, with every mass set to 25 u, melted the middle of the stack at 5000 K, held it at 3200 K for 4.5 ps, cooled it to 1400 K in 9 ps and then to 100 K, and relaxed it. r²SCAN in our DFT code at 500 eV (PAW, Γ point, dipole correction) then relaxed it for up to 12 steps, towards 0.12 eV/Å. Atoms tagged 0 stayed where the potentials put them, and those tagged 2 moved as one body. The undoped stacks' and crystalline oxides' values were calculated beforehand in our DFT code, with the same PAW files. A threshold shift is the vacuum step of a blank, which is the same stack with a layer of HfO₂, less this stack's. The learned potential is poor for open 4f shells, so it melted La in place of Nd, and only the DFT relaxation tells the two apart. There Nd is trivalent, with its 4f electrons held in the core, so their levels are left out of the gap.", "check_against_measurements": "This method missed its check: for six elements, differences between mean shifts were 0.32 V off, where 0.25 was allowed and predicting no change gives 0.44. That supports a large change's direction, and not its size. The other quantities are unchecked. No measured shift was compared for Ba. No measured shift was compared for Nd.", "limits": "There is no silicon channel, gate metal or fixed charge, and the layer was put at the interface by hand. The potentials have no explicit long-range electrostatics. PET-MAD's energies favour large dipoles more than r²SCAN's do, so it probably exaggerates differences between layers. The slab's free faces can set its gap. The melt's height is fixed by an assumed volume for each oxide, which the added thickness mostly repeats.", "note": "This is one small glass. Its step scatters from glass to glass by 0.6 to 1.2 V, depending on the layer, so only the mean of many is a prediction. A state's shares are as our DFT code divides it among the atoms, and another division would give other shares.", "caution": "Some of these results are doubtful; see the notes after them.", "zero_of_the_shifts": "The blank only adds HfO₂ to HfO₂, which should shift nothing, yet its vacuum step lies 0.26 ± 0.05 V from that of the stack with no layer, for an unknown cause. So the zero of these shifts is unsure by about that much, and those from the blank were mostly more negative than the measured ones.", "threshold_shift_of_all_cells_V": {"mean": -1.04, "standard_error": 0.076, "cells": 128, "mean_from_the_stack_with_no_layer": -0.775}, "r2SCAN": {"vacuum_step_hafnia_less_silica_eV": 0.329, "slab_gap_eV": 3.714, "highest_filled_state_shares": {"O": 0.95, "Si": 0.0, "Hf": 0.05, "Nd": 0.0, "Ba": 0.0}, "lowest_empty_state_shares": {"O": 0.68, "Si": 0.2, "Hf": 0.0, "Nd": 0.07, "Ba": 0.04}, "threshold_shift_V": -2.009, "largest_force_left_eV_per_angstrom": 0.327, "dopants": {"Ba": {"effective_coordination_number": 4.93, "oxygen_bond_angstrom": 2.656, "share_of_its_oxygens_on_Si": 0.81, "share_of_its_oxygens_on_Hf": 0.38}, "Nd": {"effective_coordination_number": 5.22, "oxygen_bond_angstrom": 2.378, "share_of_its_oxygens_on_Si": 0.72, "share_of_its_oxygens_on_Hf": 0.33}}, "Si_O_Si_bridges": 37, "oxygens_on_one_Si": 23, "O_O_bonds": 0}, "structure_from_the_learned_potentials": {"cell_angstrom": [10.5, 10.5, 30.0], "elements": "O O Si O O Si O Si Si O O O Si O O O O O O O O O O Si O O O O O Si Si O Si Si O O O O Si O O O O Si Si O Si Si Si O O Si Si O Si O O O Si O O O Si O Si O O Si O O O Si O O Hf O O O Hf O Hf O O O O O O Hf O O Hf O O O O O Hf O Hf O Hf O Hf O Hf Hf O Hf Hf Hf O Hf O O Hf O O Hf O Hf O Hf O O O O O O O O Hf Hf O Hf O O O O Hf O Hf O O O Nd O Ba O O Nd Ba O Nd O O O Nd Ba O O Ba O", "tags": "101110010000011110111100011001100101111000100010100000101101001000011010121221211211122112111121122211222212222121212122112212211112111222211212111111111111111111", "positions_angstrom": [[6.712, 7.331, 11.665], [4.267, 9.809, 9.081], [2.273, 2.738, 10.75], [10.241, 2.536, 13.591], [0.714, 2.421, 11.252], [1.011, 0.326, 7.034], [6.202, 9.382, 7.161], [7.18, 0.143, 12.51], [4.406, 6.244, 7.502], [1.91, 1.123, 5.932], [3.037, 5.492, 7.893], [6.726, 3.792, 5.473], [10.164, 8.204, 6.921], [1.066, 6.551, 10.38], [7.295, 1.624, 11.712], [4.354, 8.141, 14.259], [8.898, 3.726, 11.557], [7.624, 4.59, 7.891], [2.441, 9.423, 10.91], [5.658, 10.154, 12.54], [2.77, 10.309, 19.09], [2.806, 1.357, 10.107], [8.337, 10.475, 8.151], [10.288, 6.881, 9.462], [7.386, 8.302, 9.2], [1.999, 3.906, 9.643], [8.092, 9.574, 11.5], [5.408, 3.419, 7.755], [9.9, 5.67, 8.456], [5.415, 7.83, 15.459], [0.59, 8.017, 14.424], [10.489, 1.35, 7.739], [3.357, 1.663, 6.459], [1.37, 6.261, 11.971], [8.288, 2.269, 6.819], [0.534, 4.893, 12.418], [2.938, 6.317, 12.252], [8.165, 4.624, 14.4], [7.767, 8.128, 10.749], [9.252, 4.658, 5.969], [2.946, 2.609, 7.74], [0.332, 9.541, 6.308], [6.444, 6.651, 14.94], [2.288, 4.052, 8.068], [7.985, 3.82, 6.501], [8.599, 2.178, 9.455], [7.842, 2.793, 10.738], [4.647, 9.438, 7.54], [2.794, 10.325, 9.63], [0.233, 6.815, 6.286], [1.908, 10.267, 8.258], [6.268, 4.406, 8.744], [8.918, 1.454, 8.057], [4.84, 5.424, 6.137], [9.124, 0.351, 18.429], [10.433, 8.205, 8.535], [3.82, 2.794, 15.032], [6.606, 3.774, 10.215], [7.622, 9.087, 7.814], [9.137, 7.207, 10.634], [4.16, 0.255, 6.687], [5.475, 5.844, 8.711], [10.376, 3.403, 12.269], [4.175, 7.852, 7.293], [10.364, 5.351, 6.924], [8.543, 8.26, 6.761], [1.026, 4.237, 7.067], [4.834, 2.749, 16.301], [3.189, 3.173, 11.939], [4.233, 2.712, 5.543], [8.099, 7.764, 20.343], [5.255, 3.833, 6.158], [4.625, 1.26, 16.971], [6.727, 0.736, 24.467], [7.26, 2.186, 20.463], [6.73, 4.235, 24.477], [1.476, 0.734, 24.467], [8.772, 7.796, 17.081], [2.772, 9.476, 24.098], [6.342, 9.174, 15.676], [7.07, 5.857, 20.44], [9.498, 2.483, 22.708], [5.549, 0.665, 20.823], [8.984, 1.91, 18.95], [1.02, 6.866, 15.395], [9.169, 7.735, 24.519], [6.776, 5.982, 22.515], [4.409, 4.109, 19.373], [8.126, 0.443, 20.798], [6.772, 9.485, 22.51], [1.753, 6.032, 20.332], [7.759, 9.957, 18.441], [0.321, 7.726, 20.738], [8.159, 4.005, 20.439], [6.776, 2.492, 22.513], [2.801, 7.849, 20.17], [9.637, 4.053, 18.946], [1.524, 5.98, 22.515], [2.774, 2.479, 24.101], [6.728, 7.737, 24.468], [4.546, 0.75, 18.951], [5.639, 4.344, 20.942], [8.024, 9.482, 24.094], [4.244, 9.478, 22.708], [0.11, 0.733, 22.994], [8.025, 2.481, 24.098], [0.934, 3.204, 18.569], [8.024, 5.982, 24.1], [2.773, 5.977, 24.103], [0.109, 7.732, 22.994], [3.918, 7.729, 24.525], [6.88, 9.448, 20.347], [3.922, 4.228, 24.527], [0.75, 0.852, 20.873], [5.358, 7.73, 22.997], [3.4, 2.323, 19.493], [4.247, 5.98, 22.714], [8.287, 9.306, 15.964], [1.476, 7.729, 24.47], [0.113, 4.233, 22.998], [2.864, 4.347, 20.764], [1.426, 9.54, 20.288], [9.169, 0.73, 24.518], [9.496, 9.484, 22.702], [4.482, 4.021, 17.256], [3.917, 0.724, 24.521], [1.527, 2.489, 22.514], [1.353, 9.432, 14.295], [0.302, 4.272, 20.849], [10.276, 9.7, 18.919], [4.47, 7.485, 18.995], [5.363, 4.232, 23.001], [5.784, 5.839, 18.871], [1.629, 2.682, 20.377], [5.327, 9.337, 18.918], [4.249, 2.482, 22.714], [1.522, 9.48, 22.511], [9.172, 4.231, 24.521], [5.358, 0.73, 22.995], [5.934, 2.497, 18.999], [9.526, 7.528, 18.942], [1.48, 4.232, 24.476], [3.191, 5.797, 18.796], [9.497, 5.982, 22.711], [8.461, 6.366, 13.368], [9.028, 3.978, 17.019], [4.744, 4.326, 13.244], [8.383, 5.81, 18.806], [4.715, 7.433, 16.874], [8.621, 2.463, 15.279], [1.893, 4.916, 16.647], [0.403, 5.988, 18.754], [4.36, 8.257, 11.967], [9.427, 8.375, 14.504], [6.359, 3.032, 15.785], [9.254, 0.443, 16.73], [7.038, 5.24, 16.803], [0.162, 10.387, 12.273], [0.52, 7.406, 12.821], [5.592, 7.581, 20.808], [3.592, 0.099, 14.918], [8.015, 0.284, 13.894]]}, "structure_after_r2SCAN": {"cell_angstrom": [10.5, 10.5, 30.0], "elements": "O O Si O O Si O Si Si O O O Si O O O O O O O O O O Si O O O O O Si Si O Si Si O O O O Si O O O O Si Si O Si Si Si O O Si Si O Si O O O Si O O O Si O Si O O Si O O O Si O O Hf O O O Hf O Hf O O O O O O Hf O O Hf O O O O O Hf O Hf O Hf O Hf O Hf Hf O Hf Hf Hf O Hf O O Hf O O Hf O Hf O Hf O O O O O O O O Hf Hf O Hf O O O O Hf O Hf O O O Nd O Ba O O Nd Ba O Nd O O O Nd Ba O O Ba O", "tags": "101110010000011110111100011001100101111000100010100000101101001000011010121221211211122112111121122211222212222121212122112212211112111222211212111111111111111111", "positions_angstrom": [[6.698, 7.308, 11.599], [4.267, 9.809, 9.081], [2.31, 2.75, 10.737], [10.265, 2.517, 13.556], [0.767, 2.419, 11.253], [1.011, 0.326, 7.034], [6.202, 9.382, 7.161], [7.126, 0.16, 12.43], [4.406, 6.244, 7.502], [1.91, 1.123, 5.932], [3.037, 5.492, 7.893], [6.726, 3.792, 5.473], [10.164, 8.204, 6.921], [1.076, 6.543, 10.342], [7.267, 1.651, 11.667], [4.36, 8.067, 13.965], [8.95, 3.726, 11.51], [7.624, 4.59, 7.891], [2.461, 9.407, 10.893], [5.61, 10.171, 12.368], [2.805, 10.295, 18.709], [2.824, 1.363, 10.079], [8.337, 10.475, 8.151], [10.288, 6.881, 9.462], [7.386, 8.302, 9.2], [1.979, 3.905, 9.623], [8.065, 9.584, 11.459], [5.408, 3.419, 7.755], [9.9, 5.67, 8.456], [5.445, 7.835, 15.147], [0.66, 8.101, 14.359], [10.489, 1.35, 7.739], [3.357, 1.663, 6.459], [1.43, 6.24, 11.923], [8.288, 2.269, 6.819], [0.632, 4.859, 12.377], [3.011, 6.291, 12.099], [8.288, 4.694, 14.21], [7.765, 8.133, 10.738], [9.252, 4.658, 5.969], [2.946, 2.609, 7.74], [0.332, 9.541, 6.308], [6.549, 6.734, 14.62], [2.288, 4.052, 8.068], [7.985, 3.82, 6.501], [8.599, 2.178, 9.455], [7.862, 2.814, 10.732], [4.647, 9.438, 7.54], [2.794, 10.332, 9.634], [0.233, 6.815, 6.286], [1.908, 10.267, 8.258], [6.268, 4.406, 8.744], [8.918, 1.454, 8.057], [4.84, 5.424, 6.137], [9.028, 0.291, 18.316], [10.433, 8.205, 8.535], [4.04, 2.761, 14.603], [6.624, 3.805, 10.215], [7.622, 9.087, 7.814], [9.14, 7.212, 10.636], [4.16, 0.255, 6.687], [5.475, 5.844, 8.711], [10.409, 3.408, 12.251], [4.175, 7.852, 7.293], [10.364, 5.351, 6.924], [8.543, 8.26, 6.761], [1.026, 4.237, 7.067], [4.922, 2.758, 15.971], [3.304, 3.229, 11.834], [4.233, 2.712, 5.543], [8.156, 7.71, 19.904], [5.255, 3.833, 6.158], [4.724, 1.237, 16.586], [6.822, 0.671, 24.045], [7.326, 2.169, 20.016], [6.825, 4.17, 24.055], [1.571, 0.669, 24.046], [8.628, 7.621, 16.708], [2.866, 9.411, 23.676], [6.257, 9.229, 15.392], [7.135, 5.785, 20.036], [9.592, 2.419, 22.286], [5.729, 0.596, 20.386], [8.965, 1.985, 18.54], [1.06, 7.05, 15.441], [9.264, 7.671, 24.098], [6.87, 5.917, 22.093], [4.452, 4.066, 18.979], [8.324, 0.303, 20.01], [6.867, 9.42, 22.088], [1.813, 5.981, 19.931], [7.723, 9.789, 17.948], [0.379, 7.649, 20.339], [8.231, 3.965, 20.114], [6.871, 2.427, 22.091], [2.845, 7.811, 19.746], [9.729, 3.987, 18.621], [1.619, 5.915, 22.093], [2.869, 2.414, 23.679], [6.823, 7.672, 24.046], [4.602, 0.694, 18.539], [5.726, 4.262, 20.524], [8.118, 9.417, 23.672], [4.339, 9.413, 22.286], [0.205, 0.668, 22.572], [8.119, 2.417, 23.676], [1.026, 3.108, 18.195], [8.119, 5.918, 23.678], [2.868, 5.912, 23.681], [0.204, 7.668, 22.572], [4.012, 7.665, 24.103], [6.867, 9.308, 19.894], [4.017, 4.163, 24.105], [0.772, 0.784, 20.457], [5.453, 7.665, 22.575], [3.535, 2.234, 19.212], [4.341, 5.915, 22.292], [8.205, 9.355, 15.816], [1.571, 7.664, 24.048], [0.208, 4.168, 22.576], [2.928, 4.291, 20.357], [1.455, 9.483, 19.868], [9.264, 0.665, 24.097], [9.59, 9.419, 22.28], [4.314, 3.922, 16.917], [4.012, 0.66, 24.099], [1.621, 2.424, 22.092], [1.471, 9.47, 14.117], [0.392, 4.199, 20.446], [10.263, 9.589, 18.547], [4.5, 7.387, 18.579], [5.458, 4.167, 22.58], [5.863, 5.758, 18.439], [1.729, 2.592, 19.98], [5.314, 9.26, 18.53], [4.344, 2.417, 22.292], [1.617, 9.416, 22.089], [9.267, 4.166, 24.099], [5.453, 0.665, 22.573], [6.025, 2.458, 18.577], [9.6, 7.455, 18.532], [1.574, 4.167, 24.054], [3.236, 5.742, 18.412], [9.592, 5.918, 22.289], [8.559, 6.51, 13.248], [9.267, 4.058, 16.654], [5.008, 4.404, 13.03], [8.49, 5.722, 18.48], [4.752, 7.342, 16.515], [8.644, 2.457, 15.2], [1.835, 4.822, 16.27], [0.475, 5.924, 18.365], [4.374, 8.21, 11.773], [9.519, 8.511, 14.345], [6.462, 3.179, 15.596], [9.22, 0.469, 16.52], [7.326, 5.39, 16.446], [0.075, 10.468, 12.341], [0.587, 7.34, 12.811], [5.663, 7.513, 20.384], [3.753, 0.169, 14.462], [7.941, 0.312, 13.817]]}, "notes_on_the_results": {"known_limit": "Where our DFT code holds a lanthanide's 4f shell in the core, it uses pslibrary's PAW files with an added f projector. That projector was set by agreement with VASP, so a repeat in VASP isn't wholly independent. "}, "run_times": ["melt and quench of 2 cells with the learned potential PET-MAD, 64 runs (162 atoms): 2,136 to 4,537 s each on 4 vCPUs (AMD EPYC, Intel Xeon).", "r²SCAN relaxation in our DFT code, 128 runs (162 atoms): 134 to 1,223 s each on 16 vCPUs (AMD EPYC, Intel Xeon).", "HSE06 single point in our DFT code, 4 runs (162 atoms): 414 to 756 s each on 16 vCPUs (AMD EPYC, Intel Xeon)."]}